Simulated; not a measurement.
{"formula": "LaMgAg2Al", "space_group": "I-4m2", "property": "orbital make-up of the electronic states", "method": {"name": "r²SCAN, with Löwdin's projections of the states", "program": "our DFT code", "known_error": "In our tests on 61 crystals, our DFT code and VASP agreed within 0.05 eV on a centre and 1 point on a share nine times in ten, but another choice of orbitals often changes a share by 10 to 60% of itself, and typically moves a centre by 0.1 eV, or by 0.3 for an early metal's d and 0.7 for a metal's p."}, "notes": ["Our DFT code projects the states on free atoms' orbitals, made orthogonal by Löwdin's method, and our own script averages over energy, so counts and shares are approximate.", "A shell's centre is the mean energy of the middle 80% of its filled states, over all its element's atoms, and its marks are the means around their 10% and 90% points. Its count includes its share of the bonds, so a formally empty shell has one too.", "Energies are from the Fermi level, and states are counted down to −12 eV, or −17 for La 5d and Al 3p. A shell may have gaps between its marks, so its centre is a mean and needn't be a level. Weight in a distant band can pull a mark far out, and the centre too.", "Densities of states are of both spins, and are converged to about 5%, except beside narrow peaks and in dips. Those at the Fermi level are averaged over about 0.1 eV, so beside a steep edge they take in its tail.", "The rest of the states lies in shells that aren't named, such as most elements' outer s, or in no orbital, as between the atoms. Most metals' empty p shells aren't projected on, so their neighbours' counts and shares take in part of that weight.", "The d shell of La is wide enough to take in part of the neighbours' states, so its weight in the filled states and at the Fermi level can be too high.", "The f shell of La is empty in the free atom, so its count is mixed in from other states, and its weight in the filled states and at the Fermi level depends much on the projection."], "values": {"filled_shells": {"La 5d": {"electrons_per_atom": 2.2, "centre_eV": -1.82, "lower_mark_eV": -5.4, "upper_mark_eV": -0.1}, "La 4f": {"electrons_per_atom": 0.1, "centre_eV": -1.39, "lower_mark_eV": -5.3, "upper_mark_eV": -0.1}, "Ag 4d": {"electrons_per_atom": 9.8, "centre_eV": -5.35, "lower_mark_eV": -5.9, "upper_mark_eV": -4.6}, "Al 3p": {"electrons_per_atom": 2.8, "centre_eV": -2.3, "lower_mark_eV": -5.5, "upper_mark_eV": -0.3}}, "states_at_the_fermi_level_per_eV_per_atom": 0.83, "mean_states_per_eV_per_atom_in_ranges_from_the_fermi_level": {"−1.5 to 0 eV": 0.53, "−0.3 to 0 eV": 0.76, "0 to 0.3 eV": 0.75, "0 to 1.5 eV": 0.52}, "shares_at_the_fermi_level_percent": {"La 5d": 37, "Al 3p": 30, "Ag 4d": 4, "La 4f": 4, "the rest": 25}, "states_at_the_fermi_level_per_eV_per_atom_of_its_element": {"La 5d": 1.55, "La 4f": 0.15, "Ag 4d": 0.081, "Al 3p": 1.26}}, "structure": {"cell": {"a": 4.369, "c": 11.874}, "sites": [["La", "2a", 0, 0, 0], ["Mg", "2c", 0, 0.5, 0.25], ["Ag", "4e", 0, 0, 0.384], ["Al", "2d", 0, 0.5, 0.75]], "relaxed_in": "r²SCAN", "starting_structure": "a calculated one from the Alexandria database"}, "ground_state": {"method": "r²SCAN", "program": "our DFT code", "energy_above_hull_meV_per_atom": 77, "magnetic_order": "none"}, "notes_on_the_results": {"notes": ["Within 1.5 eV of the Fermi level the density of states, per eV and atom and averaged over about 0.1 eV, is highest (0.85) at −0.05 eV. It stays above half of that from −1.33 to +0.88 eV. Within 1.5 eV of the Fermi level it is lowest (0.28) at +1.05 eV."]}, "run_times": {"this_property": ["Our DFT code, r²SCAN single point with density of states (5 atoms, 9×9×9 k-mesh, 16×16×16 k-mesh for the density of states): 52 s on 4 vCPUs (AMD EPYC)."]}}